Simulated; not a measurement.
{"formula": "Cs2LaCeSe4", "space_group": "P-3m1", "property": "band gap", "method": {"name": "HSE06, without phonons or spin–orbit coupling", "program": "dft", "known_error": "We have no test on such magnets, and in our tests on 44 magnetic insulators of 3d metals HSE06 missed the measured gap by 0.7 eV on average."}, "notes": ["Whether the gap is direct is judged in the zone of the magnetic cell, which is twice as large as the crystal's primitive cell and folds its bands.", "The remaining notes are on the crystal's structure and ground state.", "r²SCAN leaves the 4f electron of trivalent Ce at the Fermi level, which can make an insulator a metal. A partly filled 4f shell has several states in r²SCAN, and a calculation can end in one that is up to 0.1 eV per atom above the lowest.", "r²SCAN+rVV10 can choose the wrong magnetic order, or give one to a crystal that really has none."], "caution": "The crystal's structure or ground state is in some doubt; see the notes after the results.", "structure": {"cell": {"a": 4.427, "c": 16.613}, "sites": [["Cs", "2d", "1/3", "2/3", 0.2511], ["La", "1a", 0, 0, 0], ["Ce", "1b", 0, 0, 0.5], ["Se", "2d", "1/3", "2/3", 0.5953], ["Se", "2d", "1/3", "2/3", 0.9024]], "relaxed_in": "r²SCAN+rVV10", "starting_structure": "a calculated one from the Open Quantum Materials Database"}, "values": {"band_gap_eV": 2.97, "gap_type": "direct", "least_direct_gap_eV": 2.97}, "ground_state": {"method": "r²SCAN+rVV10", "program": "dft", "energy_above_hull_meV_per_atom": 0, "band_gap_eV": 0.96, "magnetic_order": "antiferromagnetic", "kind_of_order_is_decided_in_this_method": false}, "notes_on_the_results": {"notes": ["The remaining notes are on the crystal's structure and ground state.", "The magnetic order is undecided, since the lowest states are too close to rank with confidence."]}, "run_times": {"this_property": ["HSE06 single point with band energies (16 atoms, 18 k-points, bands at 6 k-points, spin-polarised): 10 min on 32 vCPUs (Intel Xeon)."]}}